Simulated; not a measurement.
{"formula": "Nb5Mo4Cu", "space_group": "P4/mmm", "property": "relaxed structure and formation energy", "method": {"name": "r²SCAN", "program": "dft", "known_error": "On alloys and other crystals with few anions or none in our tests, it missed measured formation enthalpies by 0.05 eV per atom and volumes by 1.5% on average. Its competing phases and elements may have used any of our builds. Put on one zero, their energies agreed within 0.13 meV per atom in nine of ten, but about one magnetic run in fifty ended in another state."}, "notes": ["A learned potential took the relaxation's first steps, and DFT finished it. No distortion of lower symmetry was looked for, except any that an order of spins or orbitals brings, so the crystal may be unstable against one.", "The hull is built from a list of measured and predicted phases of these elements, in the same method. Most of those were relaxed by a learned potential and then loosely by DFT, which in a few left the potential's cell as it was.", "In our tests the cohesive energies of 22 transition metals missed by 0.4 eV per atom on average, and a compound carries its elements' errors in proportion.", "The states at the Fermi level are averaged over about 0.1 eV.", "A label such as Nb1 counts that element's sites, in the structure's order.", "The formation energy is relative to bcc Nb, bcc Mo and fcc Cu.", "Our list of phases has no other structure of this formula, so none was compared."], "structure": {"cell": {"a": 3.235, "c": 15.624}, "sites": [["Nb", "1a", 0, 0, 0], ["Nb", "2g", 0, 0, 0.2054], ["Nb", "2g", 0, 0, 0.4055], ["Mo", "2h", 0.5, 0.5, 0.1023], ["Mo", "2h", 0.5, 0.5, 0.3084], ["Cu", "1d", 0.5, 0.5, 0.5]], "relaxed_in": "r²SCAN", "before_relaxation": {"source": "a calculated one from the Alexandria database", "space_group": "P4/mmm", "cell": {"a": 3.254, "c": 15.754}, "sites": [["Nb", "1a", 0, 0, 0], ["Nb", "2g", 0, 0, 0.2052], ["Nb", "2g", 0, 0, 0.4053], ["Mo", "2h", 0.5, 0.5, 0.102], ["Mo", "2h", 0.5, 0.5, 0.3078], ["Cu", "1d", 0.5, 0.5, 0.5]]}}, "values": {"formation_energy_eV_per_atom": -0.062, "energy_above_hull_meV_per_atom": 50, "cohesive_energy_eV_per_atom": 5.92, "band_gap_eV": 0.0, "states_at_fermi_level_per_eV_per_atom": 0.75, "unenhanced_sommerfeld_coefficient_mJ_per_K2_per_mol_of_atoms": 1.76, "density_g_per_cm3": 9.26, "volume_Å3_per_atom": 16.35, "magnetic_order": "none", "dimensions_of_bonding": 3, "is_polar": false, "nearest_neighbours_Å": {"Nb–Cu": 2.72, "Nb–Mo": 2.75}, "neighbours": {"Nb1": "8 Mo at 2.79 Å and 6 Nb (2 at 3.21 and 4 at 3.24 Å)", "Nb2": "8 Mo at 2.80 Å and 6 Nb (1 at 3.13, 1 at 3.21 and 4 at 3.24 Å)", "Nb3": "4 Cu at 2.72 Å, 4 Mo at 2.75 Å and 6 Nb (1 at 2.95, 1 at 3.13 and 4 at 3.24 Å)", "Mo1": "8 Nb (4 at 2.79 and 4 at 2.80 Å) and 6 Mo (1 at 3.20, 1 at 3.22 and 4 at 3.24 Å)", "Mo2": "8 Nb (4 at 2.75 and 4 at 2.80 Å), 1 Cu at 2.99 Å and 5 Mo (1 at 3.22 and 4 at 3.24 Å)", "Cu": "8 Nb at 2.72 Å and 2 Mo at 2.99 Å"}, "shortest_distances_of_other_pairs_Å": {"Cu–Cu": 3.24}, "lowest_mixture_of_other_formulas": [{"formula": "Nb5Mo4", "space_group": "P-3m1", "share_of_atoms": 0.9, "formation_energy_eV_per_atom": -0.125, "structure_is_by_analogy": true}, {"formula": "Cu", "share_of_atoms": 0.1}], "energy_above_that_mixture_meV_per_atom": 50}, "notes_on_the_results": {"notes": ["No lower state came from starting with parallel or opposed spins."]}, "run_times": {"relaxation_and_ground_state": ["The learned potential PET-MAD, first guess at the structure, which DFT may not use (10 atoms): 15 s on 4 vCPUs (AMD EPYC).", "r²SCAN single point, 7 runs (10 atoms): from 9 s (256 k-points, light settings) to 22 s (256 k-points, spin-polarised, light settings) on 4 vCPUs (AMD EPYC), summing to 1.8 min.", "r²SCAN single point, 4 runs (20 atoms, 128 k-points, spin-polarised, light settings): 14 to 25 s each on 16 vCPUs (AMD EPYC), summing to 71 s.", "r²SCAN relaxation (10 atoms, 256 k-points, 5 steps): 12 s on 16 vCPUs (AMD EPYC).", "r²SCAN single point with band energies (10 atoms, 288 k-points, bands at 141 k-points): 12 s on 16 vCPUs (AMD EPYC).", "Together these used 34 vCPU-minutes."]}}